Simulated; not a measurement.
{"material": "amorphous Sb₁₃Te₇₆Se₁₁", "family": "selector and phase-change alloys", "design": {"base": "Te", "second": "Se", "second_percent": 11, "third": "Sb", "third_percent": 13, "fourth": null, "fourth_percent": 0}, "nominal_atomic_percent": {"Sb": 13.0, "Se": 11.0, "Te": 76.0}, "method": "A learned potential (a NEP) cooled 6 melts of about 100 atoms (starting temperature 1200 K) at 0.7 to 2.1 K/ps, under 0.3 GPa, and another, PET-MAD, annealed them. r²SCAN+rVV10 then relaxed each glass's atoms and volume at 0 K. The melts were cooled under a load, which was chosen to bring six trial glasses near their measured densities. So fast a quench leaves more disorder than a real glass has, and the composition may really crystallise or unmix. VASP then calculated the cells in r²SCAN+rVV10 at one k-point, without spin. A cell counts as relaxed if no force is over 0.15 eV/Å. A learned potential proposes how the ions follow a strain or a field, and directions in which it slides are pinned. That can leave one cell's modulus a fifth too high. The moduli are Voigt's averages, an upper bound. Neighbours are counted within 0.4 Å of the sum of their covalent radii but not across four-membered rings, and their means are over the atoms. The mean bond length averages each kind of bond's median. The formation energy is from the elements' crystals and molecules, whose runs had their own cutoff and k-meshes, with no correction. The electrons' responses are plain r²SCAN's. The spectrum is of independent electrons on a finer mesh, with the empty bands raised by HSE06's shift. Tauc's line is fitted where α is 100,000 to 400,000 per cm. The index is at 1550 nm, from that spectrum alone. The index leaves out the defects' absorption, below the Tauc gap or under 0.25 eV in r²SCAN. A nearly gapless cell's index can be a fifth from the others'.", "check_against_measurements": {"summary": "Against measurements on chalcogenide films and glasses, this method's mean error, and its root-mean-square error in a change, were: density 3% low and 4% (32 cases, and 1 with no value); Young's modulus 14% low and 20% (32 cases); index 7% high and 11% (18 cases); dielectric constant κ 4% high and 24% (8 cases, and 2 with no value); Tauc gap 22% low and 29% (27 cases). Over amorphous materials of all sorts, they were 1% high and 2% for 50 bond lengths, and 1% high and 13% for 53 coordination numbers. Between like materials the Tauc gap did no better than predicting no change. There were too few cases to judge dielectric constant κ. No formation energy or thermal conductivity was compared.", "properties": {"density": {"bar": "met", "least_change_taken_as_resolved": "10%"}, "Young's modulus": {"bar": "missed, with an error in a change of 20%, against a bar of 13% and 44% for predicting no change", "least_change_taken_as_resolved": "22%"}, "refractive index": {"bar": "missed, with an error in a change of 11%, against a bar of 3.5% and 22% for predicting no change", "least_change_taken_as_resolved": "13%"}, "mean bond length": {"bar": "missed, with an error in a change of 2.7% among films, against a bar of 2% and 22% for predicting no change", "least_change_taken_as_resolved": "4%"}, "mean coordination number": {"bar": "missed, with an error in a change of 13% (15% among films), against a bar of 10% and 69% for predicting no change", "least_change_taken_as_resolved": "17%"}}, "failed": {"Tauc gap, between like materials": "an error in a change of 29%, against a bar of 9% and 24% for predicting no change"}}, "density_g_per_cm3": {"mean": 5.75, "standard_error": 0.023, "cells": 5}, "youngs_modulus_gpa": {"mean": 20.578, "standard_error": 0.203, "cells": 5}, "refractive_index": {"mean": 4.733, "standard_error": 0.084, "cells": 3}, "mean_coordination": {"mean": 2.431, "standard_error": 0.028, "cells": 5}, "mean_bond_length_angstrom": {"mean": 2.83, "standard_error": 0.008, "cells": 5}, "formation_energy_ev_per_atom": {"mean": 0.061, "standard_error": 0.003, "cells": 5}, "reuss_lower_bound_on_youngs_modulus_gpa": 17.748, "neighbours": {"Sb": {"Se": {"number": 1.188, "median_distance_angstrom": 2.648}, "Te": {"number": 2.125, "median_distance_angstrom": 2.92}}, "Se": {"Sb": {"number": 1.382, "median_distance_angstrom": 2.648}, "Se": {"number": 0.036, "median_distance_angstrom": 2.428}, "Te": {"number": 0.782, "median_distance_angstrom": 2.67}}, "Te": {"Sb": {"number": 0.36, "median_distance_angstrom": 2.92}, "Se": {"number": 0.114, "median_distance_angstrom": 2.67}, "Te": {"number": 1.841, "median_distance_angstrom": 2.856}}}, "notes_on_the_results": {"remarks": ["2 of the 6 melts showed Bragg peaks at first, and ended amorphous only when cooled again, faster.", "Cell 1 gave no response to a field. Its gap in r²SCAN is under 0.25 eV, which is too narrow for a finite field.", "Cell 2 gave no response to a field. Its gap in r²SCAN is under 0.25 eV, which is too narrow for a finite field.", "Cell 3 gave no response to a field. Its gap in r²SCAN is under 0.25 eV, which is too narrow for a finite field.", "Cell 4 gave no relaxation. The relaxation stalled.", "HSE06's highest filled and lowest empty levels at Γ, which may be a defect's, lie 0.32, 0.30, 0.32 eV apart in the cells. It puts the six levels on each side of the gap 0.23 eV further apart, on average, than r²SCAN does.", "No Tauc gap is given, since the fitted line ends below the cells' lowest transitions.", "The cells' own indices are 4.698, 4.890, 4.659, and those cells' mean density is 5.735 g/cm³.", "These cells' mean spectrum absorbs at the index's wavelength (α is about 90,000 cm⁻¹), so that figure is the real part."]}, "run_times": ["melt and quench on a learned NEP in LAMMPS, and an anneal on PET-MAD-S 1.6, 6 runs (97 to 103 atoms): 880 to 1,132 s each on 4 vCPUs (AMD EPYC).", "r²SCAN+rVV10 relaxation in VASP, 6 runs (97 to 103 atoms): 2,040 to 3,547 s each on 16 vCPUs (AMD EPYC, Intel Xeon).", "a step, with no result, 3 runs: 80 to 167 s each on 16 vCPUs (AMD EPYC, Intel Xeon).", "r²SCAN+rVV10 elastic constants in VASP, 5 runs (97 to 103 atoms): 1,255 to 3,014 s each on 16 vCPUs (AMD EPYC, Intel Xeon).", "HSE06 levels in VASP, 3 runs (97 to 103 atoms): 178 to 262 s each on 16 vCPUs (AMD EPYC, Intel Xeon).", "r²SCAN optical spectrum in VASP, 3 runs (97 to 103 atoms): 468 to 1,644 s each on 16 vCPUs (AMD EPYC, Intel Xeon)."]}